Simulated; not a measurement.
{"formula": "Sr2HfRuO6", "space_group": "Fm-3m", "property": "relaxed structure and formation energy", "method": {"name": "r²SCAN", "program": "dft", "known_error": "On oxides and halides in our tests, it missed measured formation enthalpies by 0.07 eV per atom and volumes by 1% on average. Its competing phases and elements may have used any of our builds. Put on one zero, their energies agreed within 0.13 meV per atom in nine of ten, but about one magnetic run in fifty ended in another state."}, "notes": ["A learned potential took the relaxation's first steps, and DFT finished it. No distortion of lower symmetry was looked for, except any that an order of spins or orbitals brings, so the crystal may be unstable against one.", "The values with spin–orbit coupling rest on a further run, with no atom moved and the spins started along c. All the others leave it out.", "The hull is built from a list of measured and predicted phases of these elements, in the same method. Most of those were relaxed by a learned potential and then loosely by DFT, which in a few left the potential's cell as it was.", "In our tests the cohesive energies of 22 transition metals missed by 0.4 eV per atom on average, and a compound carries its elements' errors in proportion.", "The states at the Fermi level are averaged over about 0.1 eV.", "The formation energy is relative to fcc Sr (ferromagnetic in r²SCAN, unlike the real metal; the moments lower that metal by about 8 meV per Sr atom), hcp Hf, hcp Ru and O₂ molecules.", "Our list of phases has no other structure of this formula, so none was compared.", "Without a U, r²SCAN can turn an insulating oxide or halide with moments into a metal.", "The magnetic orders were compared without spin–orbit coupling, which is strong on Ru, and can change which is lowest.", "r²SCAN can give a metal moments that are too large, or that the real one lacks, and can choose the wrong order."], "caution": "Some of these results are doubtful; see the notes after them.", "structure": {"cell": {"a": 8.035}, "sites": [["Sr", "8c", 0.25, 0.25, 0.25], ["Hf", "4a", 0, 0, 0], ["Ru", "4b", 0.5, 0.5, 0.5], ["O", "24e", 0.2546, 0, 0]], "relaxed_in": "r²SCAN", "before_relaxation": {"source": "a calculated one from the Alexandria database", "space_group": "Fm-3m", "cell": {"a": 8.105}, "sites": [["Sr", "8c", 0.25, 0.25, 0.25], ["Hf", "4a", 0, 0, 0], ["Ru", "4b", 0.5, 0.5, 0.5], ["O", "24e", 0.2536, 0, 0]]}}, "values": {"formation_energy_eV_per_atom": -2.835, "energy_above_hull_meV_per_atom": 16, "cohesive_energy_eV_per_atom": 6.16, "band_gap_eV": 0.0, "states_at_fermi_level_per_eV_per_atom": 0.25, "unenhanced_sommerfeld_coefficient_mJ_per_K2_per_mol_of_atoms": 0.6, "density_g_per_cm3": 7.05, "volume_Å3_per_atom": 12.97, "magnetic_order": "ferromagnetic", "kind_of_order_is_decided_in_this_method": true, "net_moment_μB_per_formula_unit": 2.0, "formation_energy_with_spin_orbit_eV_per_atom": -2.836, "band_gap_with_spin_orbit_eV": 0.0, "states_at_fermi_level_with_spin_orbit_per_eV_per_atom": 0.26, "dimensions_of_bonding": 3, "is_polar": false, "nearest_neighbours_Å": {"Ru–O": 1.97, "Hf–O": 2.05, "Sr–O": 2.84}, "neighbours": {"Sr": "12 O at 2.84 Å [SrO₁₂ cuboctahedron]", "Hf": "6 O at 2.05 Å [HfO₆ octahedron]", "Ru": "6 O at 1.97 Å [RuO₆ octahedron]", "O": "1 Ru at 1.97 Å, 1 Hf at 2.05 Å (Ru–O–Hf 180°) and 4 Sr at 2.84 Å"}, "shortest_distances_of_other_pairs_Å": {"Sr–Hf": 3.48, "Sr–Ru": 3.48}, "lowest_mixture_of_other_formulas": [{"formula": "SrHfO3", "space_group": "Pnma", "share_of_atoms": 0.5, "formation_energy_eV_per_atom": -3.652, "structure_is_from": "the Materials Project"}, {"formula": "SrRuO3", "space_group": "Pnma", "share_of_atoms": 0.5, "formation_energy_eV_per_atom": -2.052, "structure_is_from": "the Materials Project"}], "energy_above_that_mixture_meV_per_atom": 16}, "notes_on_the_results": {"notes": ["Through its 12 O, Sr shares faces with 6 Sr, 4 Hf and 4 Ru, and corners with 12 Sr. Through its 6 O, Hf shares faces with 8 Sr, and corners with 6 Ru. Through its 6 O, Ru shares faces with 8 Sr, and corners with 6 Hf.", "The Ru ions lie on a symmetry axis and, by a rough count from the net moment, may have their d level partly filled. Uniform strains that split it led to no clearly lower state, but no run started from a Jahn–Teller distortion that alternates from ion to ion. So r²SCAN could have missed a gap that needs such a distortion, or an order of the orbitals or charges.", "Its electrons could fill whole bands, but these overlap the next by at least 0.85 eV."]}, "run_times": {"relaxation_and_ground_state": ["The learned potential PET-MAD, first guess at the structure, which DFT may not use (10 atoms): 15 s on 4 vCPUs (AMD EPYC).", "r²SCAN single point, 12 runs: from 6 s (10 atoms, 6×6×6 k-mesh, light settings) to 29 s (20 atoms, 108 k-points, spin-polarised, light settings) on 4 vCPUs (AMD EPYC), summing to 2.6 min.", "r²SCAN single point, 4 runs (spin-polarised): from 22 s (20 atoms, 512 k-points) to 62 s (40 atoms, 256 k-points) on 16 vCPUs (AMD EPYC), summing to 2.3 min.", "r²SCAN relaxation, 6 runs (spin-polarised): from 9 s (10 atoms, 7×7×7 k-mesh, 5 steps) to 2.5 min (40 atoms, 256 k-points, 6 steps) on 16 vCPUs (AMD EPYC), summing to 5.4 min.", "r²SCAN single point (20 atoms, 108 k-points, spin-polarised, light settings): 36 s on 4 vCPUs (AMD EPYC).", "r²SCAN single point with band energies (10 atoms, 1,024 k-points, bands at 72 k-points, spin-polarised): 10 s on 16 vCPUs (AMD EPYC).", "r²SCAN single point with band energies (10 atoms, 1,024 k-points, bands at 5 k-points, spin-polarised): 16 s on 4 vCPUs (AMD EPYC).", "r²SCAN single point with density of states (10 atoms, 5×5×5 k-mesh, 10×10×10 k-mesh for the density of states, spin-polarised): 19 s on 4 vCPUs (AMD EPYC).", "r²SCAN+SOC single point with density of states (10 atoms, 5×5×5 k-mesh, 10×10×10 k-mesh for the density of states): 21 s on 16 vCPUs (AMD EPYC).", "Together these used 2.5 vCPU-hours."]}}